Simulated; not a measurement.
{"fragment": "SiFI2", "formula": "SiFI2", "face": "NbSi₂(10-12)", "about": "Part of a network of reactions for the thermal atomic layer deposition of NbSi2 on itself. The slab was cut from the crystal at rev-vdW-DF2's lattice (a = 4.810, c = 6.607 Å), and is 7.6 Å thick, with its lowest 52% of atoms held and Si outermost. In rev-vdW-DF2 it had the lowest surface energy, by only 1 to 3%, of 24 endings of 6 low-index faces that aren't polar, each in its smallest cell, at chemical potentials midway between those of the film's equilibria with its two neighbouring solids. In rev-vdW-DF2's tests of this slab with Cl, CO and an adatom, a finer k-mesh than the energies' moved an energy of adsorption by up to 0.006 eV (0.5%), a wider cell (where the site was the same) by 0.01 eV (1.0%), and more held layers by 0.03 eV (2.5%), where the percentages are of those energies' mean size.", "method": "Plane-wave PAW DFT. rev-vdW-DF2 made the structures and vibrations, from starts that learned potentials proposed, and r²SCAN+rVV10, optB88-vdW and RPBE are single points on those structures. optB88-vdW is close kin to rev-vdW-DF2, so their agreement shows little, and RPBE has no dispersion, so it binds large fragments too weakly. A star marks what is adsorbed. Each fragment is alone in its cell on a clean face, where a film that grows is crowded and rough. Energies are electronic, with no zero-point energy unless they say so. The slab is Nb27Si60, with its lowest 45 atoms held, in a cell of 1.53 nm² by 25 Å, with a dipole correction. Its k-mesh is 2×2 shifted for structures and 3×3 shifted for energies, which are extrapolated from a Gaussian smearing of 0.2 eV. Each energy had a search for lower electronic states. rev-vdW-DF2's also tested for a magnet, and the other methods have spin only where it found one. Free molecules and solids were relaxed in rev-vdW-DF2 too, in cells and meshes of their own, and each method has one cutoff for them and the slab. Atoms count as bonded within 1.22 times the sum of their covalent radii plus 0.1 Å, and hollows of different stacking aren't told apart. Wavenumbers are with the slab held still, so by the reduced mass the stretch of a bond to one of its atoms is too low, by up to about half where that atom is much the lighter.", "search": "The learned potential PET-MAD relaxed 112 starts, which were made by docking it at random sites. It then tried 64 changes to the lowest. Another learned potential relaxed 144 more starts. DFT relaxed 3 of the proposed structures.", "known_errors": ["Against 9 binding energies of H, O and small molecules on Ru, Rh and Ir, derived from measurements, the mean absolute error was 0.33 eV (29% of the mean size) in rev-vdW-DF2, 0.49 (43%) in r²SCAN+rVV10, 0.33 (29%) in optB88-vdW and 0.29 (25%) in RPBE. In rev-vdW-DF2, all of them were too strong. RPBE's error is mostly that of NH₃ and two alkanes, which it binds too weakly or not at all. In rev-vdW-DF2, 7 differences between them of over 0.2 eV (0.61 on average) were 25% off, and 100% had the right sign. So rev-vdW-DF2 missed our pass mark (0.2 eV and 25%, with differences under 50% off and 85% right in sign). Trends between faces are barely tested. No measured case had a halogen, a precursor or a large ligand, or was on Mo or a compound.", "A random 75 early fragments were searched again, about three times as hard and from another seed. In rev-vdW-DF2 that found a state over 0.1 eV lower (3% of a mean formation energy) in 6 of them, by at most 0.8 eV. The larger ones among them had had about 50 to 65 starts on PET-MAD, where later ones have 112."], "first_starts_that_became_something_else_on_PET-MAD": {"SiFI* + I*": 38, "SiI* + F* + I*": 2, "SiF* + 2 I*": 2}, "formation_energy_eV": {"reaction": "HF(g) + SiH4(g) + 2 HI(g) → SiFI2* + 3.5 H2(g)", "rev-vdW-DF2": -3.88, "r²SCAN+rVV10": -3.91, "optB88-vdW": -3.92, "RPBE": -2.6, "range": "1.32 eV, 37% of their mean size (0.04 eV without RPBE)", "signs": "agree"}, "in_rev-vdW-DF2": {"bonded": "Si to 1 Nb; I to 1 Nb and 1 Si", "bonds_to_the_slab_Å": {"Si2–Nb(s)": [2.56], "I3–Si(s)": [3.08], "I3–Nb(s)": [3.12]}, "own_bonds_Å": {"F1–Si2": 1.62, "Si2–I3": 2.7, "Si2–I4": 2.55}, "bader_charge_e": -0.43, "bader_charges_e": {"F1": -0.87, "Si2": 1.24, "I3": -0.37, "I4": -0.43}, "work_function_eV": {"clean": 4.98, "with_it": 5.1}, "d_band_centre_of_the_bonded_atoms_when_clean_eV": 0.62, "largest_move_of_a_slab_atom_Å": 0.13, "wavenumbers_cm-1": "20 27 39 55 72 79 132 164 188 242 338 797", "poses_and_their_eV_above_it_on_the_structures_mesh": [["Si to 1 Nb; I to 1 Nb and 1 Si", 0.0], ["Si to 1 Nb; I to 1 Nb and 1 Si", 0.02]], "structure_Å": "F1 0.00 0.00 2.87; Si2 -1.10 -0.47 1.78; I3 -2.76 1.65 1.92; I4 -2.31 -2.24 3.15; Nb(s) -0.73 -0.76 -0.74; Nb(s) -2.16 2.16 -1.09; Si(s) -4.64 1.03 -0.43"}, "doubts": ["Some of these results are doubtful; see the notes after them."], "notes_on_the_results": {"doubts": ["In DFT 1 of its 3 starts didn't stay whole, and the lowest of those became SiFI* + I*, so this minimum may be a high and short-lived one, whose energy is no guide to how strongly the face binds it."]}, "run_times": ["a search for a fragment's poses with the learned potential PET-MAD (91 atoms): 465 s on 16 vCPUs (AMD EPYC).", "relaxations with a learned potential, and not DFT (91 atoms): 44 s on one shared H100.", "rev-vdW-DF2 relaxation of a slab, 4 runs (87 to 91 atoms): 33 to 194 s each on 16 vCPUs (AMD EPYC, Intel Xeon).", "rev-vdW-DF2 single point on a slab, with a search for lower electronic states, 3 runs (87 to 91 atoms): 16 to 693 s each on 16 vCPUs (AMD EPYC, Intel Xeon).", "r²SCAN+rVV10 single point on a slab, with a search for lower electronic states, 2 runs (87 to 91 atoms): 89 to 157 s each on 16 vCPUs (AMD EPYC).", "optB88-vdW single point on a slab, with a search for lower electronic states, 2 runs (87 to 91 atoms): 48 to 109 s each on 16 vCPUs (AMD EPYC, Intel Xeon).", "RPBE single point on a slab, with a search for lower electronic states, 2 runs (87 to 91 atoms): 24 to 35 s each on 16 vCPUs (AMD EPYC).", "rev-vdW-DF2 force constants of an adsorbate by finite differences in the DFT code (91 atoms): 291 s on 16 vCPUs (AMD EPYC)."]}